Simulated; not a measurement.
{"fragment": "CH3N(CH)CCH", "formula": "C4H5N", "face": "CoAl(110)", "about": "Part of a network of reactions for the thermal atomic layer deposition of CoAl on itself. The slab was cut from the crystal at rev-vdW-DF2's lattice (a = 2.839 Å), and is 6.2 Å thick, with its lowest 50% of atoms held and Al and Co outermost. It's the face that NiAl and RhAl have lowest in rev-vdW-DF2, and its surface energy is 5% above that of CoAl's own lowest, (210), at the middle of the film's range of chemical potentials. In rev-vdW-DF2's tests of this slab with Cl, CO and an adatom, a finer k-mesh than the energies' moved an energy of adsorption by up to 0.02 eV (0.8%), a wider cell (where the site was the same) by 0.006 eV (0.3%), and more held layers by 0.04 eV (1.9%), where the percentages are of those energies' mean size. The clean slab has no moment in rev-vdW-DF2, but r²SCAN+rVV10 has a magnetic state that is 41 meV an atom lower, which isn't used.", "method": "Plane-wave PAW DFT. rev-vdW-DF2 made the structures and vibrations, from starts that learned potentials proposed, and r²SCAN+rVV10, optB88-vdW and RPBE are single points on those structures. optB88-vdW is close kin to rev-vdW-DF2, so their agreement shows little, and RPBE has no dispersion, so it binds large fragments too weakly. A star marks what is adsorbed. Each fragment is alone in its cell on a clean face, where a film that grows is crowded and rough. Energies are electronic, with no zero-point energy unless they say so. The slab is Al32Co32, with its lowest 32 atoms held, in a cell of 0.91 nm² by 22.5 Å, with a dipole correction. Its k-mesh is 2×2 shifted for structures and 3×3 shifted for energies, which are extrapolated from a Gaussian smearing of 0.2 eV. Each energy had a search for lower electronic states. rev-vdW-DF2's also tested for a magnet, and the other methods have spin only where it found one. Free molecules and solids were relaxed in rev-vdW-DF2 too, in cells and meshes of their own, and each method has one cutoff for them and the slab. Atoms count as bonded within 1.22 times the sum of their covalent radii plus 0.1 Å, and hollows of different stacking aren't told apart. Wavenumbers are with the slab held still, so by the reduced mass the stretch of a bond to one of its atoms is too low, by up to about half where that atom is much the lighter.", "search": "The learned potential PET-MAD relaxed 112 starts, which were made by docking it at random sites. It then tried 96 changes to the lowest. Another learned potential relaxed 144 more starts. DFT relaxed 4 of the proposed structures.", "known_errors": ["Against 9 binding energies of H, O and small molecules on Ru, Rh and Ir, derived from measurements, the mean absolute error was 0.33 eV (29% of the mean size) in rev-vdW-DF2, 0.49 (43%) in r²SCAN+rVV10, 0.33 (29%) in optB88-vdW and 0.29 (25%) in RPBE. In rev-vdW-DF2, all of them were too strong. RPBE's error is mostly that of NH₃ and two alkanes, which it binds too weakly or not at all. In rev-vdW-DF2, 7 differences between them of over 0.2 eV (0.61 on average) were 25% off, and 100% had the right sign. So rev-vdW-DF2 missed our pass mark (0.2 eV and 25%, with differences under 50% off and 85% right in sign). Trends between faces are barely tested. No measured case had a halogen, a precursor or a large ligand, or was on Mo or a compound.", "A random 75 early fragments were searched again, about three times as hard and from another seed. In rev-vdW-DF2 that found a state over 0.1 eV lower (3% of a mean formation energy) in 6 of them, by at most 0.8 eV. The larger ones among them had had about 50 to 65 starts on PET-MAD, where later ones have 112."], "first_starts_that_became_something_else_on_PET-MAD": {"CH3NCHCCH*": 1, "cyclo[CCHCHN(CH3)]*": 1}, "formation_energy_eV": {"reaction": "4 CH4(g) + NH3(g) → CH3N(CH)CCH* + 7 H2(g)", "rev-vdW-DF2": 4.29, "r²SCAN+rVV10": 4.64, "optB88-vdW": 4.39, "RPBE": 6.01, "range": "1.72 eV, 36% of their mean size (0.35 eV without RPBE)", "signs": "agree"}, "in_rev-vdW-DF2": {"bonded": "C to 1 Al and 2 Co (×2); C to 1 Al and 1 Co", "bonds_to_the_slab_Å": {"C1–Co(s)": [2.01, 2.08], "C1–Al(s)": [2.16], "C3–Co(s)": [1.93, 2.17], "C3–Al(s)": [2.06], "C5–Co(s)": [1.88], "C5–Al(s)": [2.4]}, "own_bonds_Å": {"C1–C3": 1.38, "C3–N4": 1.42, "N4–C5": 1.38, "N4–C7": 1.46}, "bader_charge_e": -1.46, "bader_charges_e": {"C1": -0.65, "C3": -0.31, "N4": -1.1, "C5": 0.06, "C7": 0.33}, "work_function_eV": {"clean": 5.0, "with_it": 3.74}, "d_band_centre_of_the_bonded_atoms_when_clean_eV": -0.72, "largest_move_of_a_slab_atom_Å": 0.35, "wavenumbers_cm-1": "59 126 167 191 265 284 298 323 474 500 608 651 743 761 824 978 1027 1094 1100 1271 1283 1383 1411 1426 1448 2939 2983 2998 3004 3053", "poses_and_their_eV_above_it_on_the_structures_mesh": [["C to 1 Al and 2 Co (×2); C to 1 Al and 1 Co", 0.0], ["C to 1 Al and 2 Co (×3); N to 1 Al", 0.01], ["C to 2 Al and 1 Co (×2); C to 1 Co", 0.21], ["C to 1 Al and 1 Co (×2); C to 1 Co", 0.29]], "structure_Å": "C1 0.00 0.00 1.40; H2 -0.47 0.30 2.35; C3 0.95 -0.99 1.24; N4 1.71 -1.79 2.14; C5 2.48 -2.81 1.64; H6 3.07 -3.26 2.46; C7 1.81 -1.32 3.53; H8 2.31 -0.34 3.55; H9 0.81 -1.24 3.96; H10 2.40 -2.04 4.11; Al(s) -1.30 0.96 -0.03; Co(s) 1.20 0.74 -0.04; Co(s) -0.34 -1.35 -0.14; Al(s) 2.22 -1.44 -0.31; Co(s) 2.86 -3.67 0.01"}, "run_times": ["a search for a fragment's poses with the learned potential PET-MAD (74 atoms): 422 s on 16 vCPUs (AMD EPYC).", "relaxations with a learned potential, and not DFT (74 atoms): 24 s on one shared H100.", "rev-vdW-DF2 relaxation of a slab, 5 runs (64 to 74 atoms): 17 to 280 s each on 16 vCPUs (AMD EPYC, Intel Xeon).", "rev-vdW-DF2 single point on a slab, with a search for lower electronic states, 4 runs (64 to 74 atoms): 11 to 1,394 s each on 16 vCPUs (AMD EPYC, Intel Xeon).", "r²SCAN+rVV10 single point on a slab, with a search for lower electronic states, 2 runs (64 to 74 atoms): 62 to 91 s each on 16 vCPUs (AMD EPYC).", "optB88-vdW single point on a slab, with a search for lower electronic states, 2 runs (64 to 74 atoms): 23 to 61 s each on 16 vCPUs (AMD EPYC, Intel Xeon).", "RPBE single point on a slab, with a search for lower electronic states, 2 runs (64 to 74 atoms): 15 to 28 s each on 16 vCPUs (AMD EPYC).", "rev-vdW-DF2 force constants of an adsorbate by finite differences in the DFT code, 2 runs (74 atoms): 283 to 370 s each on 16 vCPUs (AMD EPYC, Intel Xeon)."]}